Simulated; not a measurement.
{"formula": "Li4RuPdGa2", "space_group": "P-4m2", "property": "optical response and colour of a metal", "method": {"name": "r²SCAN", "program": "dft", "known_error": "In our tests on 21 metals, its reflectance near 633 nm missed the measured one by 4 percentage points in the median, but by 19 to 28 in copper, TiN and AuAl₂, and in an earlier test by 38 in VN."}, "notes": ["The spectrum is that of independent particles, without local fields or spin–orbit coupling. The free electrons' damping isn't calculated, but taken as 0.1 eV. The transitions between bands are smeared by 0.1 eV, and their lifetimes, which would smooth peaks and dips, are left out.", "A reflectance is a flat surface's at normal incidence, and the colour is that of its mirror reflection in daylight. They and ε are means over polarisations. The film is free-standing and has that mean ε, and the sunlight is AM1.5G. The sphere is far smaller than the wavelength, and a value for a range is a mean over photon energy.", "The lowest plasmon is taken as the first energy at which ε₁ rises through zero with an ε₂ under 2, or under 5 if that zero is sharp. The strongest peak of energy loss can lie far higher. Over 8 eV ε₁ often grazes zero, so the plasmon can be many eV wide, and another zero could have counted. Its energy hasn't been tested against measurement."], "structure": {"cell": {"a": 4.225, "c": 6.045}, "sites": [["Li", "1a", 0, 0, 0], ["Li", "1c", 0.5, 0.5, 0.5], ["Li", "2g", 0, 0.5, 0.2562], ["Ru", "1b", 0.5, 0.5, 0], ["Pd", "1d", 0, 0, 0.5], ["Ga", "2g", 0, 0.5, 0.7692]], "relaxed_in": "r²SCAN", "starting_structure": "a calculated one from the Open Quantum Materials Database"}, "values": {"unscreened_plasma_energy_of_free_electrons_eV": 5.01, "least_unscreened_plasma_energy_over_polarisations_eV": 4.58, "polarisation_of_plasmon_and_onset": "across c", "lowest_plasmon_eV": 13.83, "interband_onset_eV": null, "reflectance_percent": {"450 nm": 59, "550 nm": 63, "633 nm": 68, "650 nm": 68}, "permittivity_at_633_nm": {"ε1": -11, "ε2": 15}, "interband_ε2": {"0.5 eV": 78, "0.75 eV": 58, "1 eV": 40, "1.25 eV": 30, "1.5 eV": 21, "2 eV": 14, "3 eV": 8.2, "5 eV": 2.5}, "plasmonic_quality_−ε1/ε2_at_633_nm": 0.72, "colour_CIELAB": {"L*": 84, "a*": 2, "b*": 4, "C*": 5}, "sunlight_absorbed_by_an_opaque_piece_percent": 31, "daylight_through_a_10_nm_film_percent": 30, "width_of_hyperbolic_range_eV": 0.0, "absorption_of_a_small_sphere_in_water_um2_per_um3": {"400 to 700 nm": 22, "700 to 1350 nm": 4.1}, "mean_interband_ε2_from_800_to_2500_nm": 43}, "ground_state": {"method": "r²SCAN", "program": "dft", "energy_above_hull_meV_per_atom": 6, "magnetic_order": "none"}, "notes_on_the_results": {"notes": ["The free electrons' plasma energy is 5.01 eV (5.2 across c and 4.6 along c). The plasmon is given for light polarised across c, where the crystal conducts best. That polarisation's ε₁ first rises through zero at 5.36 eV, but with an ε₂ of 2.4 that is too damped to count as a plasmon. With such a loss a zero counts only if its width is under a fifth of its energy, and this one's width is 1.09 eV. The lowest zero that is sharp, or has little loss, is the plasmon at 13.83 eV.", "Up to 8 eV, the mean ε₂ of the transitions between bands has a local peak of 4.5 at 7.2 eV. For light polarised across c, the ε₂ of the transitions between bands is already over 1 at 0.3 eV, the lowest energy that is looked at, so no onset is given. A clear window, in which it stays under 1 just above the plasmon, is looked for only where the plasmon lies under 5 eV.", "At 633 nm, depending on the polarisation, it reflects 71% across c and 63% along c, a contrast of 8 points.", "Between 0.5 and 5 eV, a small sphere of it in water absorbs with its most prominent peak at 4.78 eV, where its cross-section for each volume is 138 μm² per μm³ and ε is −2.1 + 2.8i. The sphere's plasmon needs ε₁ near −3.5 and a small ε₂.", "From 7.60 eV to 8 eV, the highest that is looked at, ε₁ is negative for one polarisation and positive for another, and that is the widest of several such stretches. But to count as hyperbolic it has to be larger in size than ε₂ in both, and no such range is 0.05 eV wide. Within that stretch it comes nearest at 7.76 eV, where ε is −0.45 + 4.0i across c and 0.38 + 3.2i along c."]}, "run_times": {"this_property": ["r²SCAN single point with independent-particle optics (8 atoms, 500 k-points, 85 bands, k·p interpolation between the k-points): 2.1 min on 4 vCPUs (Intel Xeon)."]}}